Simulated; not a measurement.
{"formula": "CsFeO2", "space_group": "Fd-3m", "property": "orbital make-up of the electronic states", "method": {"name": "r²SCAN+U (U = 2.5 eV on Fe), with Löwdin's projections of the states", "program": "our DFT code", "known_error": "In our tests on eleven compounds of Cr to Ni, VASP's U, which acts on other orbitals than our DFT code's, gave the d states 1 to 9 points more of the valence edge, in one made the lowest empty state another band's, and moved the d states' centre up by up to 0.4 eV and the anion's p down by up to 0.6 in the five where those were compared, while another choice of orbitals often changes a share by 10 to 60% of itself."}, "notes": ["Our DFT code projects the states on free atoms' orbitals, made orthogonal by Löwdin's method, and our own script averages over energy, so counts and shares are approximate.", "A shell's centre is the mean energy of the middle 80% of its filled states, over all its element's atoms, and its marks are the means around their 10% and 90% points. Its count includes its share of the bonds, so a formally empty shell has one too.", "What a shell has below the lowest energy that is counted, as in the 2s bands of N, O and F, is left out, so its count can be short.", "Energies are from the valence-band top, and states are counted down to −12 eV, or −17 for Cs 5p. A shell may have gaps between its marks, so its centre is a mean and needn't be a level. Weight in a distant band can pull a mark far out, and the centre too.", "The U lowers the filled states of the shell that it acts on and raises the empty ones, so these figures depend on its size.", "The shares of the highest filled and the lowest empty state are means over any states that are degenerate with them. Those within 0.3 eV can differ, since a flatter band nearby can outweigh that state.", "The rest of the states lies in shells that aren't named, such as most elements' outer s, or in no orbital, as between the atoms. Most metals' empty p shells aren't projected on, so their neighbours' counts and shares take in part of that weight.", "The empty d shell of Cs isn't projected on, so the other atoms' shares take in part of that weight.", "These states are calculated without spin–orbit coupling, which would split Cs 5p.", "The remaining notes are on the crystal's structure and ground state.", "A real form can lie above another if it is made at high pressure or temperature. DFT can also misrank two forms, as r²SCAN puts rutile above anatase, and hcp Co above bcc.", "In our tests on oxides, the gap in r²SCAN with a U missed measured ones by 0.5 eV on average, and was about as often too wide as too narrow.", "r²SCAN+U can choose the wrong magnetic order, or give one to a crystal that really has none."], "structure": {"origin_choice": 2, "cell": {"a": 8.538}, "sites": [["Cs", "8a", 0.125, 0.125, 0.125], ["Fe", "8b", 0.375, 0.375, 0.375], ["O", "16d", 0.5, 0.5, 0.5]], "relaxed_in": "r²SCAN+U (U = 2.5 eV on Fe)", "starting_structure": "a calculated one from the Materials Project"}, "values": {"filled_shells": {"Cs 5p": {"electrons_per_atom": 5.9, "centre_eV": -8.04, "lower_mark_eV": -8.6, "upper_mark_eV": -7.4}, "Fe 3d": {"electrons_per_atom": 5.8, "centre_eV": -4.16, "lower_mark_eV": -5.7, "upper_mark_eV": -0.5}, "O 2p": {"electrons_per_atom": 5.2, "centre_eV": -1.81, "lower_mark_eV": -5.0, "upper_mark_eV": -0.2}}, "shares_within_0.3_eV_of_the_valence_band_top_percent": {"O 2p": 76, "Fe 3d": 20, "the rest": 4}, "shares_within_0.3_eV_of_the_conduction_band_bottom_percent": {"Fe 3d": 82, "O 2p": 12, "the rest": 6}, "shares_of_the_highest_filled_state_percent": {"O 2p": 74, "Fe 3d": 23, "the rest": 3}, "shares_of_the_lowest_empty_state_percent": {"Fe 3d": 85, "O 2p": 9, "the rest": 7}}, "ground_state": {"method": "r²SCAN+U", "program": "our DFT code", "energy_above_hull_meV_per_atom": 23, "magnetic_order": "antiferromagnetic"}, "notes_on_the_results": {"notes": ["The highest energy at which Cs 5p holds most of the states is −7.32 eV, and the next band begins 1.50 eV above that.", "The remaining notes are on the crystal's structure and ground state.", "The crystal lies 23 meV per atom above another structure of this formula, one from the Materials Project in space group Pbca."]}, "run_times": {"this_property": ["Our DFT code, r²SCAN+U single point with density of states (8 atoms, 5×5×5 k-mesh, 11×11×11 k-mesh for the density of states, spin-polarised): 17 s on 16 vCPUs (AMD EPYC)."]}}